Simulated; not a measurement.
{"material": "amorphous SiO₂/largely crystalline HfO₂ with an oxide layer of 75% Ac and 25% Pb", "family": "dipole layers between amorphous silica and largely crystalline hafnia", "design": {"dopant": "Pb", "codopant": "Ac", "share": 75}, "added_cations_1e14_per_cm2": {"Ac": 5.44, "Pb": 1.81}, "method": "Learned potentials made this structure. NEP89 quenched the two films, and PET-MAD relaxed them, and then, with every mass set to 25 u, melted the middle of the stack at 5000 K, held it at 3200 K for 4.5 ps, cooled it to 1400 K in 9 ps and then to 100 K, and relaxed it. r²SCAN at 500 eV (PAW, Γ point, dipole correction) then relaxed it for up to 12 steps, towards 0.12 eV/Å. Atoms tagged 0 stayed where the potentials put them, and those tagged 2 moved as one body. The undoped stacks' and crystalline oxides' values were calculated beforehand in the DFT code, with the same PAW files. A threshold shift is the vacuum step of a blank, which is the same stack with a layer of HfO₂, less this stack's.", "check_against_measurements": "This method missed its check: for six elements, differences between mean shifts were 0.32 V off, where 0.25 was allowed and predicting no change gives 0.44. That supports a large change's direction, and not its size. The other quantities are unchecked. No measured shift was compared for Ac. No measured shift was compared for Pb.", "limits": "There is no silicon channel, gate metal or fixed charge, and the layer was put at the interface by hand. The potentials have no explicit long-range electrostatics. PET-MAD's energies favour large dipoles more than r²SCAN's do, so it probably exaggerates differences between layers. The slab's free faces can set its gap. The melt's height is fixed by an assumed volume for each oxide, which the added thickness mostly repeats.", "note": "This is one small glass. Its step scatters from glass to glass by 0.6 to 1.2 V, depending on the layer, so only the mean of many is a prediction. A state's shares are as the DFT code divides it among the atoms, and another division would give other shares.", "zero_of_the_shifts": "The blank only adds HfO₂ to HfO₂, which should shift nothing, yet its vacuum step lies 0.26 ± 0.05 V from that of the stack with no layer, for an unknown cause. So the zero of these shifts is unsure by about that much, and those from the blank were mostly more negative than the measured ones.", "threshold_shift_of_all_cells_V": {"mean": -0.815, "standard_error": 0.072, "cells": 127, "mean_from_the_stack_with_no_layer": -0.549}, "r2SCAN": {"vacuum_step_hafnia_less_silica_eV": -0.854, "slab_gap_eV": 4.16, "highest_filled_state_shares": {"O": 0.95, "Si": 0.0, "Hf": 0.04, "Pb": 0.0, "Ac": 0.01}, "lowest_empty_state_shares": {"O": 0.43, "Si": 0.0, "Hf": 0.56, "Pb": 0.01, "Ac": 0.0}, "threshold_shift_V": -0.162, "largest_force_left_eV_per_angstrom": 0.112, "dopants": {"Ac": {"effective_coordination_number": 6.01, "oxygen_bond_angstrom": 2.578, "share_of_its_oxygens_on_Si": 0.39, "share_of_its_oxygens_on_Hf": 0.68}, "Pb": {"effective_coordination_number": 3.07, "oxygen_bond_angstrom": 2.31, "share_of_its_oxygens_on_Si": 0.83, "share_of_its_oxygens_on_Hf": 0.17}}, "Si_O_Si_bridges": 42, "oxygens_on_one_Si": 12, "O_O_bonds": 0}, "structure_from_the_learned_potentials": {"cell_angstrom": [10.5, 10.5, 30.0], "elements": "O Si O O O Si Si Si Si O O Si O O O O Si O O O O O O Si O Si O O O O O Si O O O O Si O O Si O O Si O Si Si O O O Si Si Si Si O Si Si O Si O O O Si Si O O O O O O O O O O Hf O O O Hf Hf Hf O O O Hf O O O O Hf Hf Hf Hf O Hf Hf O O O O O Hf Hf O O O Hf Hf Hf O O O O O O O Hf O O O O O O O Hf O O Hf Hf Hf O O Hf O O O O Hf O O O O O O Hf Pb O Ac Ac O O O O Ac O O O Ac O O Ac O Ac Pb", "tags": "1001110111111100000110001101011101111010101110000101000111010000011100012222111221212111111121221122212122212222111211122112121221112211221122121111111111111111111", "positions_angstrom": [[9.667, 3.083, 10.665], [4.524, 10.298, 5.924], [1.972, 4.996, 6.47], [3.383, 0.044, 9.962], [1.253, 4.456, 10.046], [8.634, 1.836, 10.541], [3.104, 3.962, 7.04], [0.428, 5.037, 16.248], [5.91, 8.496, 10.97], [0.529, 8.422, 10.677], [8.115, 5.983, 13.102], [0.436, 9.649, 11.792], [2.962, 2.625, 10.508], [7.361, 2.41, 9.749], [4.598, 0.019, 7.562], [3.506, 0.895, 5.261], [0.924, 6.164, 6.935], [7.426, 4.479, 6.317], [9.435, 8.549, 8.634], [9.759, 3.938, 15.825], [6.653, 9.731, 11.711], [1.912, 10.171, 6.866], [0.801, 6.593, 8.504], [9.848, 1.529, 6.268], [9.357, 9.682, 12.324], [10.439, 4.524, 10.956], [3.828, 8.836, 5.7], [3.57, 2.118, 18.126], [4.62, 3.964, 6.373], [1.763, 4.272, 15.67], [5.535, 5.744, 12.64], [10.35, 7.408, 9.563], [3.237, 8.404, 8.219], [7.309, 10.484, 13.985], [8.204, 1.453, 12.066], [9.332, 0.939, 15.406], [2.7, 1.074, 11.046], [7.57, 10.186, 7.517], [0.29, 4.395, 12.549], [2.565, 8.672, 6.744], [1.081, 0.554, 11.171], [9.697, 3.078, 6.675], [7.736, 0.549, 15.445], [4.552, 7.944, 11.734], [7.02, 5.963, 11.945], [2.15, 1.126, 6.144], [9.974, 0.565, 7.581], [9.91, 5.659, 6.551], [6.497, 2.114, 6.904], [2.836, 4.208, 10.035], [7.138, 0.727, 6.334], [7.909, 10.407, 12.489], [8.919, 4.444, 7.023], [8.658, 4.427, 8.642], [4.135, 9.626, 8.847], [7.334, 4.008, 9.492], [5.466, 8.974, 9.51], [4.087, 6.364, 12.181], [6.092, 4.233, 8.519], [1.241, 9.307, 13.153], [2.488, 2.455, 7.04], [8.942, 10.105, 8.4], [6.124, 3.7, 6.976], [1.508, 7.546, 6.261], [8.492, 1.073, 5.489], [7.232, 4.721, 10.919], [8.928, 0.382, 9.851], [9.858, 6.092, 10.544], [3.309, 4.565, 8.505], [6.03, 0.002, 5.388], [0.724, 1.404, 5.411], [3.238, 0.949, 12.557], [3.643, 2.65, 22.921], [5.393, 3.767, 23.202], [0.146, 5.177, 22.721], [5.386, 5.138, 24.671], [3.917, 9.701, 18.49], [7.022, 0.599, 20.634], [7.065, 4.197, 20.227], [7.146, 1.184, 24.312], [7.144, 10.427, 22.73], [8.778, 9.025, 21.078], [1.892, 10.388, 24.684], [5.79, 9.129, 17.447], [7.14, 7.901, 22.913], [6.884, 9.859, 19.121], [1.827, 9.039, 21.127], [2.733, 1.363, 15.487], [7.321, 7.912, 20.153], [3.697, 9.775, 20.516], [10.16, 5.026, 19.761], [3.591, 2.642, 20.097], [3.631, 5.178, 22.721], [2.58, 0.4, 17.266], [8.897, 3.766, 23.205], [8.89, 5.141, 24.672], [4.913, 1.071, 20.58], [5.179, 3.841, 21.077], [8.898, 10.388, 24.682], [5.394, 10.389, 24.685], [5.391, 9.019, 23.212], [4.199, 5.848, 20.774], [3.64, 10.426, 22.728], [5.614, 9.044, 21.117], [0.146, 2.651, 22.923], [3.637, 6.429, 24.306], [1.894, 3.768, 23.209], [0.47, 1.764, 20.815], [0.145, 10.428, 22.724], [0.139, 7.902, 22.916], [5.397, 2.331, 24.732], [1.886, 7.581, 24.736], [8.888, 3.925, 21.079], [3.689, 7.587, 20.032], [9.156, 1.032, 20.348], [3.645, 1.182, 24.312], [6.609, 4.938, 15.792], [5.678, 4.246, 18.256], [8.26, 4.727, 18.592], [1.896, 2.331, 24.739], [5.391, 7.578, 24.734], [0.166, 3.034, 19.304], [6.159, 6.17, 20.162], [7.138, 6.431, 24.301], [1.094, 6.341, 20.259], [7.136, 5.177, 22.717], [6.604, 5.818, 17.537], [8.891, 9.019, 23.208], [0.145, 1.18, 24.312], [3.337, 4.815, 19.428], [2.244, 0.944, 20.175], [0.126, 8.069, 20.502], [7.147, 2.652, 22.918], [8.887, 7.581, 24.733], [7.611, 9.79, 16.475], [9.004, 6.675, 20.282], [1.889, 9.019, 23.209], [3.639, 7.902, 22.922], [0.639, 0.649, 17.471], [1.92, 3.293, 21.169], [1.89, 5.139, 24.683], [8.895, 2.332, 24.739], [7.054, 2.312, 19.566], [0.139, 6.433, 24.306], [0.657, 6.658, 13.271], [0.442, 8.429, 18.598], [10.201, 9.047, 16.464], [0.897, 2.424, 14.387], [0.483, 5.321, 17.847], [3.027, 6.697, 13.328], [3.544, 5.319, 11.029], [2.126, 9.127, 16.249], [8.981, 2.184, 17.904], [4.84, 10.114, 16.041], [7.436, 7.616, 18.158], [6.933, 1.837, 16.027], [3.477, 9.565, 14.093], [6.97, 7.28, 10.981], [5.066, 7.225, 17.213], [2.536, 6.98, 18.062], [0.261, 6.54, 15.607], [4.844, 3.029, 16.378], [7.947, 4.07, 14.257]]}, "structure_after_r2SCAN": {"cell_angstrom": [10.5, 10.5, 30.0], "elements": "O Si O O O Si Si Si Si O O Si O O O O Si O O O O O O Si O Si O O O O O Si O O O O Si O O Si O O Si O Si Si O O O Si Si Si Si O Si Si O Si O O O Si Si O O O O O O O O O O Hf O O O Hf Hf Hf O O O Hf O O O O Hf Hf Hf Hf O Hf Hf O O O O O Hf Hf O O O Hf Hf Hf O O O O O O O Hf O O O O O O O Hf O O Hf Hf Hf O O Hf O O O O Hf O O O O O O Hf Pb O Ac Ac O O O O Ac O O O Ac O O Ac O Ac Pb", "tags": "1001110111111100000110001101011101111010101110000101000111010000011100012222111221212111111121221122212122212222111211122112121221112211221122121111111111111111111", "positions_angstrom": [[9.625, 3.077, 10.67], [4.524, 10.298, 5.924], [1.972, 4.996, 6.47], [3.446, 0.017, 9.999], [1.208, 4.387, 9.932], [8.612, 1.817, 10.533], [3.104, 3.962, 7.04], [0.869, 4.562, 15.991], [5.944, 8.391, 10.826], [0.663, 8.382, 10.622], [8.189, 5.916, 13.056], [0.493, 9.605, 11.736], [2.945, 2.583, 10.429], [7.346, 2.379, 9.719], [4.598, 0.019, 7.562], [3.506, 0.895, 5.261], [0.924, 6.164, 6.935], [7.426, 4.479, 6.317], [9.435, 8.549, 8.634], [10.169, 3.501, 15.6], [6.675, 9.675, 11.48], [1.912, 10.171, 6.866], [0.801, 6.593, 8.504], [9.848, 1.529, 6.268], [9.383, 9.544, 12.079], [10.42, 4.529, 10.878], [3.828, 8.836, 5.7], [4.013, 1.682, 17.845], [4.62, 3.964, 6.373], [2.232, 3.813, 15.48], [5.565, 5.713, 12.589], [10.365, 7.415, 9.555], [3.237, 8.404, 8.219], [7.388, 10.099, 13.8], [8.177, 1.339, 12.024], [9.545, 0.577, 15.01], [2.694, 1.061, 11.026], [7.57, 10.186, 7.517], [0.319, 4.464, 12.444], [2.565, 8.672, 6.744], [1.089, 0.521, 11.082], [9.697, 3.078, 6.675], [7.964, 0.184, 15.196], [4.578, 7.849, 11.584], [7.068, 5.91, 11.937], [2.15, 1.126, 6.144], [9.974, 0.565, 7.581], [9.91, 5.659, 6.551], [6.497, 2.114, 6.904], [2.796, 4.164, 10.003], [7.138, 0.727, 6.334], [7.945, 10.246, 12.314], [8.919, 4.444, 7.023], [8.658, 4.427, 8.642], [4.135, 9.626, 8.847], [7.334, 3.978, 9.487], [5.474, 8.882, 9.381], [4.12, 6.295, 12.108], [6.092, 4.233, 8.519], [1.245, 9.4, 13.149], [2.488, 2.455, 7.04], [8.942, 10.105, 8.4], [6.124, 3.7, 6.976], [1.508, 7.546, 6.261], [8.492, 1.073, 5.489], [7.247, 4.643, 10.928], [8.932, 0.391, 9.82], [9.841, 6.097, 10.479], [3.309, 4.565, 8.505], [6.03, 0.002, 5.388], [0.724, 1.404, 5.411], [3.178, 0.99, 12.551], [4.056, 2.138, 22.599], [5.806, 3.255, 22.88], [0.56, 4.665, 22.398], [5.8, 4.626, 24.349], [4.365, 9.245, 18.156], [7.437, 0.119, 20.328], [7.474, 3.736, 19.931], [7.559, 0.672, 23.99], [7.557, 9.915, 22.408], [9.184, 8.545, 20.779], [2.305, 9.876, 24.362], [6.184, 8.613, 17.145], [7.554, 7.389, 22.591], [7.282, 9.371, 18.845], [2.25, 8.58, 20.826], [3.21, 0.873, 15.42], [7.747, 7.44, 19.825], [4.124, 9.249, 20.179], [10.578, 4.559, 19.456], [4.043, 2.188, 19.769], [4.045, 4.666, 22.399], [2.848, 0.01, 17.229], [9.31, 3.254, 22.883], [9.303, 4.628, 24.35], [5.29, 0.572, 20.273], [5.589, 3.373, 20.775], [9.312, 9.876, 24.36], [5.807, 9.876, 24.363], [5.804, 8.506, 22.89], [4.589, 5.386, 20.44], [4.053, 9.914, 22.406], [6.011, 8.526, 20.811], [0.559, 2.139, 22.601], [4.05, 5.917, 23.984], [2.307, 3.256, 22.887], [0.869, 1.255, 20.403], [0.558, 9.916, 22.402], [0.553, 7.39, 22.594], [5.81, 1.819, 24.41], [2.299, 7.069, 24.414], [9.304, 3.448, 20.78], [4.085, 7.119, 19.697], [9.552, 0.536, 20.016], [4.058, 0.669, 23.99], [6.963, 4.55, 15.509], [6.106, 3.782, 18.002], [8.683, 4.261, 18.316], [2.309, 1.818, 24.417], [5.805, 7.066, 24.412], [0.552, 2.565, 18.977], [6.57, 5.719, 19.846], [7.552, 5.919, 23.979], [1.516, 5.887, 19.963], [7.549, 4.665, 22.394], [7.009, 5.355, 17.275], [9.305, 8.507, 22.886], [0.559, 0.667, 23.99], [3.742, 4.314, 19.138], [2.58, 0.395, 19.558], [0.544, 7.595, 20.205], [7.561, 2.14, 22.596], [9.3, 7.068, 24.411], [8.014, 9.475, 16.292], [9.428, 6.217, 19.958], [2.303, 8.507, 22.887], [4.052, 7.389, 22.6], [0.895, 0.366, 17.014], [2.357, 2.691, 20.855], [2.303, 4.627, 24.36], [9.308, 1.819, 24.417], [7.442, 1.844, 19.33], [0.553, 5.92, 23.984], [0.701, 6.568, 13.174], [0.842, 8.068, 18.338], [10.464, 8.662, 16.222], [1.262, 1.755, 14.35], [0.911, 4.879, 17.586], [3.084, 6.658, 13.267], [3.509, 5.236, 11.014], [2.471, 8.753, 16.111], [9.258, 1.783, 17.558], [5.385, 9.381, 15.59], [7.896, 7.162, 17.816], [7.175, 1.482, 15.757], [3.714, 9.266, 13.959], [7.01, 7.189, 10.909], [5.449, 6.705, 16.993], [2.898, 6.598, 17.668], [0.666, 6.085, 15.388], [5.062, 2.734, 16.039], [8.38, 3.812, 13.981]]}, "run_times": ["melt and quench of 2 cells with the learned potential PET-MAD, 64 runs (163 atoms): 2,033 to 6,212 s each on 4 vCPUs (AMD EPYC, Intel Xeon).", "r²SCAN relaxation, 128 runs (163 atoms): 341 to 1,994 s each on 16 vCPUs (AMD EPYC, Intel Xeon).", "HSE06 single point, 4 runs (163 atoms): 802 to 1,280 s each on 16 vCPUs (AMD EPYC, Intel Xeon)."]}